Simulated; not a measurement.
{"series": "β-Hydride elimination from OMe in Ga(OMe)Z2, in the gas", "what_changes": "the ligand Z, which stays", "about": "These values are gathered from the members' own records, and the series may have further members that aren't given here. A pair of members is compared in the methods that have both. The methods disagree on it if two put it in opposite orders, each by more than any stated margin, and it's otherwise too close to tell if one is within that margin. Signs are counted likewise. A percentage is null where the mean size is within the margin. Agreement between methods doesn't show that they're right.", "quantities": [{"quantity": "the reaction's enthalpy at 298 K, in kJ/mol", "methods_and_checks": ["Single points, in Gaussian bases, on PBE0-D3(BJ) structures, with shared vibrational and spin–orbit terms. CCSD(T) is in a triple-zeta basis, with MP2's correction to quadruple zeta. A member may never have been made. The check that follows covers only the members that are marked as within it. On 16 measured enthalpies of reductive elimination (of H2, CH4, SiH4 or a halogen, mostly from groups 13 and 14), ωB97M-V is off by a mean of 11 kJ/mol (3.7%), and passes the marks that were set beforehand."], "members": [{"member": "GaH2(OMe) (Z = H)", "ωB97M-V": 147.9, "PBE0-D3(BJ)": 157.9, "r²SCAN-D4": 159.4, "ωB97M(2)": 151.2, "CCSD(T)": 150.5}, {"member": "GaMe2(OMe) (Z = Me)", "ωB97M-V": 153.4, "PBE0-D3(BJ)": 162.6, "r²SCAN-D4": 163.7, "ωB97M(2)": 156.1, "CCSD(T)": 156.1}, {"member": "GaCl2(OMe) (Z = Cl)", "ωB97M-V": 122.5, "PBE0-D3(BJ)": 132.3, "r²SCAN-D4": 132.6, "ωB97M(2)": 127.1, "CCSD(T)": 127.0}, {"member": "Ga(OMe)3 (Z = OMe, methoxo)", "ωB97M-V": 116.8, "PBE0-D3(BJ)": 126.2, "r²SCAN-D4": 124.8, "ωB97M(2)": 120.1, "CCSD(T)": 121.5}], "agreement": {"margin": 4.0, "all methods": {"on_each_member's_sign": {"agree": 4, "disagree": 0}, "on_each_pair's_order": {"agree": 6, "disagree": 0}}, "PBE0-D3(BJ) against ωB97M-V": {"on_each_member's_sign": {"agree": 4, "disagree": 0}, "on_each_pair's_order": {"agree": 6, "disagree": 0}, "mean_difference": 9.6, "mean_absolute_difference_as_percent_of_the_mean_size": 7.1, "mean_absolute_difference_in_changes_between_members_as_percent_of_their_mean_size": 2.1}, "r²SCAN-D4 against ωB97M-V": {"on_each_member's_sign": {"agree": 4, "disagree": 0}, "on_each_pair's_order": {"agree": 6, "disagree": 0}, "mean_difference": 9.97, "mean_absolute_difference_as_percent_of_the_mean_size": 7.4, "mean_absolute_difference_in_changes_between_members_as_percent_of_their_mean_size": 7.9}, "ωB97M(2) against ωB97M-V": {"on_each_member's_sign": {"agree": 4, "disagree": 0}, "on_each_pair's_order": {"agree": 6, "disagree": 0}, "mean_difference": 3.47, "mean_absolute_difference_as_percent_of_the_mean_size": 2.6, "mean_absolute_difference_in_changes_between_members_as_percent_of_their_mean_size": 4.2}, "CCSD(T) against ωB97M-V": {"on_each_member's_sign": {"agree": 4, "disagree": 0}, "on_each_pair's_order": {"agree": 6, "disagree": 0}, "mean_difference": 3.62, "mean_absolute_difference_as_percent_of_the_mean_size": 2.7, "mean_absolute_difference_in_changes_between_members_as_percent_of_their_mean_size": 6.0}}}, {"quantity": "the saddle point's enthalpy over the separate reactants at 298 K, in kJ/mol", "methods_and_checks": ["Single points, in Gaussian bases, on PBE0-D3(BJ) structures, with shared vibrational and spin–orbit terms. CCSD(T) is in a triple-zeta basis, with MP2's correction to quadruple zeta. A member may never have been made. The check that follows covers only the members that are marked as within it. A check on 9 measured activation energies (of β-hydride elimination from alkyls of B, Al and Ga, and of the decay of SiH4, Si2H6 and GeH4) missed its marks, as only 5 gave a saddle in PBE0. With ωB97M-V added for such saddles, 9 of the same cases give one, and ωB97M-V is off by a mean of 10 kJ/mol (6.3%), and most on Si2H6, whose saddle lies under its products. Its changes between like molecules are 83% off, and too few are clear for a verdict."], "members": [{"member": "GaH2(OMe) (Z = H)", "note": "In enthalpy the saddle lies below the separate products, so parting those takes more than this barrier.", "ωB97M-V": 142.0, "PBE0-D3(BJ)": 141.8, "r²SCAN-D4": 133.0, "ωB97M(2)": 145.8, "CCSD(T)": 146.3}, {"member": "GaMe2(OMe) (Z = Me)", "note": "In enthalpy the saddle lies below the separate products, so parting those takes more than this barrier.", "ωB97M-V": 147.2, "PBE0-D3(BJ)": 147.5, "r²SCAN-D4": 138.6, "ωB97M(2)": 150.5, "CCSD(T)": 151.5}, {"member": "GaCl2(OMe) (Z = Cl)", "ωB97M-V": 159.3, "PBE0-D3(BJ)": 157.3, "r²SCAN-D4": 149.2, "ωB97M(2)": 163.7, "CCSD(T)": 163.5}, {"member": "Ga(OMe)3 (Z = OMe, methoxo)", "ωB97M-V": 168.0, "PBE0-D3(BJ)": 163.8, "r²SCAN-D4": 153.4, "ωB97M(2)": 173.2, "CCSD(T)": 173.6}], "agreement": {"margin": 4.0, "all methods": {"on_each_member's_sign": {"agree": 4, "disagree": 0}, "on_each_pair's_order": {"agree": 6, "disagree": 0}}, "PBE0-D3(BJ) against ωB97M-V": {"on_each_member's_sign": {"agree": 4, "disagree": 0}, "on_each_pair's_order": {"agree": 6, "disagree": 0}, "mean_difference": -1.52, "mean_absolute_difference_as_percent_of_the_mean_size": 1.1, "mean_absolute_difference_in_changes_between_members_as_percent_of_their_mean_size": 17.0}, "r²SCAN-D4 against ωB97M-V": {"on_each_member's_sign": {"agree": 4, "disagree": 0}, "on_each_pair's_order": {"agree": 6, "disagree": 0}, "mean_difference": -10.6, "mean_absolute_difference_as_percent_of_the_mean_size": 6.9, "mean_absolute_difference_in_changes_between_members_as_percent_of_their_mean_size": 21.2}, "ωB97M(2) against ωB97M-V": {"on_each_member's_sign": {"agree": 4, "disagree": 0}, "on_each_pair's_order": {"agree": 6, "disagree": 0}, "mean_difference": 4.17, "mean_absolute_difference_as_percent_of_the_mean_size": 2.7, "mean_absolute_difference_in_changes_between_members_as_percent_of_their_mean_size": 7.0}, "CCSD(T) against ωB97M-V": {"on_each_member's_sign": {"agree": 4, "disagree": 0}, "on_each_pair's_order": {"agree": 6, "disagree": 0}, "mean_difference": 4.6, "mean_absolute_difference_as_percent_of_the_mean_size": 3.0, "mean_absolute_difference_in_changes_between_members_as_percent_of_their_mean_size": 4.7}}}]}